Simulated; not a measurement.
{"formula": "Y4RuAl", "space_group": "C2/c", "property": "Mössbauer parameters", "of": {"nucleus": "99Ru"}, "method": {"name": "r²SCAN", "program": "dft", "known_error": "In our tests its isomer shifts missed 11 measured ones by 0.06 mm/s on average, of a range of 1.9."}, "notes": ["The parameters are for atoms at rest. Velocities are for the γ ray of 89.4 keV. The coupling is eQVzz, for the excited level's tabulated quadrupole moment Q of +231 mb (Stone, IAEA, INDC(NDS)-0833, 2021).", "The hyperfine field rests on the calculated magnetic order, leaves out its orbital and dipolar parts, which can be as large, and isn't given as a value. In our tests on two oxides, with parallel spins, it was 0.9 and 2.9 times the measured one.", "The isomer shift is against Ru metal, from the density at the nucleus by a straight line that is fitted to the measured shifts of 11 sites. Four of those are complex ions, which we calculated in salts of our own choice. We haven't compared this nucleus's calculated couplings with measured ones.", "The gradients are those of the magnetic state, whose order, uneven filling of the orbitals or slight distortion can give a site a gradient or an asymmetry that the structure's symmetry forbids."], "caution": "The crystal's structure or ground state is in some doubt; see the notes after the results.", "structure": {"cell": {"a": 8.908, "b": 13.271, "c": 6.167, "beta": 117.23}, "sites": [["Y", "8f", 0.1157, 0.174, 0.0774], ["Y", "8f", 0.2155, 0.4318, 0.3228], ["Ru", "4e", 0, 0.0007, 0.25], ["Al", "4e", 0, 0.6294, 0.25]], "relaxed_in": "r²SCAN", "starting_structure": "a calculated one from the Alexandria database"}, "values": {"sites": {"Ru": {"isomer_shift_mm_per_s": 0.19, "quadrupole_coupling_mm_per_s": -1.08, "Vzz_1e21_V_per_m2": -13.9, "asymmetry": 0.23, "Vzz_axis": "towards a neighbouring Ru", "contact_hyperfine_field_T": null}}}, "ground_state": {"method": "r²SCAN", "program": "dft", "energy_above_hull_meV_per_atom": 60, "magnetic_order": "ferromagnetic", "kind_of_order_is_decided_in_this_method": false}, "notes_on_the_results": {"notes": ["At Ru the calculation gives a contact hyperfine field of −0.5 T, counted as positive along the crystal's net spin moment.", "By Löwdin's projections, Ru's d orbitals hold 7.56 electrons, and dxy + dx²−y² − (dxz + dyz)/2 − dz² is +0.06, with z along the axis of Vzz. These counts move charge from anions to cations, so they compare only between sites with like neighbours, and to about 0.03 electron. A positive imbalance makes Vzz more positive, but uneven p orbitals, which aren't counted, often outweigh it.", "The remaining notes are on the crystal's structure and ground state.", "The magnetic order is undecided, since a rougher run with opposed spins, which are slight within the atomic spheres, ended near or below parallel spins and wasn't followed up. DFT often gives a metal weak moments that the real one lacks, so this one's may not be real."]}, "run_times": {"this_property": ["r²SCAN single point with electric field gradients, 2 runs (12 atoms, spin-polarised): 54 s (288 k-points) and 4.1 min (640 k-points) on 16 vCPUs.", "r²SCAN single point (12 atoms, 288 k-points, spin-polarised): 3.1 min on 16 vCPUs (Intel Xeon).", "Together these used 2.1 vCPU-hours."]}}